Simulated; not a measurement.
{"formula": "RbHgUCl6", "space_group": "P-31c", "property": "effective masses", "method": {"name": "r²SCAN+rVV10 without spin–orbit coupling or phonons, as the bare bands' conductivity masses, averaged over each edge's carriers at 300 K", "program": "The DFT code and BoltzTraP2 26.3.1"}, "notes": ["A carrier's mass is the harmonic mean over directions.", "The distance to the next band is the least at one k-point, among the states within 0.1 eV of the edge.", "The masses are averaged over magnetic domains.", "The moments are held in their order, which a real crystal may have lost at 300 K. Another order, even of nearly the same energy, can halve or double a heavy mass.", "Values are capped at 50 mₑ. A heavier mass is only rough, and the interpolation's noise can make it far too light.", "In reality an actinide's 5f bands are much changed by spin–orbit coupling and by correlation, which are left out, so the figures for any edge that is made of them are only a rough guide.", "The remaining notes are on the crystal's structure and ground state.", "A partly filled 5f shell has several states in r²SCAN, and a calculation can end in one that is up to 0.1 eV per atom above the lowest, with another gap and another ranking of the magnetic orders. In our tests against measurement, r²SCAN bound uranium's fluorides and chlorides too strongly, by 0.06 to 0.24 eV per atom, and most at its highest valences.", "The ground state's moments on uranium are the spins alone, without the orbital moments that spin–orbit coupling brings. The real moments on uranium, and their order, may be quite different, or they may vanish.", "r²SCAN puts the filled 5f levels of uranium too high and the empty ones too low, so the real gap may be much wider than r²SCAN's, as it was by 1.5 to 2 eV in our tests of three dioxides.", "With spin–orbit coupling a gap in r²SCAN+rVV10 is usually too narrow, so it needn't be nearer the real one than the gap without.", "r²SCAN+rVV10 can choose the wrong magnetic order, or give one to a crystal that really has none."], "caution": "Some of these results are doubtful; see the notes after them.", "values": {"electron_mass_mₑ": "over 50", "electron_masses_by_direction_mₑ": {"in the ab plane": "over 50", "along c": 42}, "electron_density_of_states_mass_mₑ": 20, "effective_density_of_conduction_states_at_300_K_per_cm3": 2.3e+21, "distance_to_the_next_conduction_band_of_its_spin_eV": 0.0, "hole_mass_mₑ": 3.6, "hole_masses_by_direction_mₑ": {"in the ab plane": 7.8, "along c": 1.8}, "hole_density_of_states_mass_mₑ": 3.3, "effective_density_of_valence_states_at_300_K_per_cm3": 1.5e+20, "distance_to_the_next_valence_band_of_its_spin_eV": 0.01}, "structure": {"cell": {"a": 8.196, "c": 10.823}, "sites": [["Rb", "2c", "1/3", "2/3", 0.25], ["Hg", "2b", 0, 0, 0], ["U", "2d", "2/3", "1/3", 0.25], ["Cl", "12i", 0.0783, 0.4122, 0.6173]], "relaxed_in": "r²SCAN+rVV10", "starting_structure": "a calculated one from the Alexandria database"}, "ground_state": {"method": "r²SCAN+rVV10", "program": "dft", "energy_above_hull_meV_per_atom": 121, "magnetic_order": "antiferromagnetic"}, "notes_on_the_results": {"notes": ["Electrons: 150 mₑ in the ab plane and 42.2 along c, with a harmonic mean of 81. Their density-of-states mass, with all bands and valleys, is 20.3 mₑ. Two bands of one spin meet at the edge, to within 5 meV.", "The magnetic cell is twice as large as the crystal's primitive cell. That folds the bands, so the next band can be the same one, brought from another wavevector.", "The remaining notes are on the crystal's structure and ground state.", "The crystal's relaxation moved far from the starting structure.", "The crystal's strongest bonds, judged by their lengths, formed layers before its relaxation, and now form a three-dimensional network.", "The spins lie 7.2 Å or more apart and hardly couple, so they would be paramagnetic at all but the lowest temperatures.", "The ground state's band edges weren't searched for again with spin–orbit coupling, so its gap with that may be too wide."], "on_the_method": {"known_error": "We have no test on magnets or on bands as narrow as its electrons' and holes', whose masses depend strongly on the functional, and whose real carriers often hop as small polarons."}}, "run_times": {"this_property": ["r²SCAN+rVV10 single point with band energies, 7 runs (36 atoms, 48 k-points, spin-polarised): from 76 s (bands at 20 k-points) to 5.7 min (bands at 160 k-points) on 16 vCPUs (Intel Xeon), summing to 29 min.", "BoltzTraP2, band interpolation and Boltzmann transport (36 atoms, 44 bands, 185 irreducible k-points): 7 s on 4 vCPUs (AMD EPYC).", "Together these used 7.8 vCPU-hours."]}}